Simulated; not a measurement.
{"formula": "CoNi3P2", "space_group": "Ibam", "property": "optical response and colour of a metal", "method": {"name": "r²SCAN", "program": "dft", "known_error": "In our tests on 21 metals, its reflectance near 633 nm missed the measured one by 4 percentage points in the median, but by 19 to 28 in copper, TiN and AuAl₂, and in an earlier test by 38 in VN."}, "notes": ["The spectrum is that of independent particles, without local fields or spin–orbit coupling. The free electrons' damping isn't calculated, but taken as 0.1 eV. The transitions between bands are smeared by 0.1 eV, and their lifetimes, which would smooth peaks and dips, are left out.", "A reflectance is a flat surface's at normal incidence, and the colour is that of its mirror reflection in daylight. They and ε are means over polarisations. The film is free-standing and has that mean ε, and the sunlight is AM1.5G. The sphere is far smaller than the wavelength, and a value for a range is a mean over photon energy.", "The lowest plasmon is taken as the first energy at which ε₁ rises through zero with an ε₂ under 2, or under 5 if that zero is sharp. The strongest peak of energy loss can lie far higher. Over 8 eV ε₁ often grazes zero, so the plasmon can be many eV wide, and another zero could have counted. Its energy hasn't been tested against measurement.", "The remaining notes are on the crystal's structure and ground state.", "r²SCAN puts the magnetic metals Cr, Fe and Co too low in energy beside many of their compounds, so one that has been made can seem unstable, most of all where that element is among its competing phases."], "structure": {"cell": {"a": 4.879, "b": 11.067, "c": 4.914}, "sites": [["Co", "4a", 0, 0, 0.25], ["Ni", "4b", 0.5, 0, 0.25], ["Ni", "8j", 0.2489, 0.319, 0], ["P", "8j", 0.2394, 0.1262, 0]], "relaxed_in": "r²SCAN", "starting_structure": "a calculated one from the Alexandria database"}, "values": {"unscreened_plasma_energy_of_free_electrons_eV": 3.78, "least_unscreened_plasma_energy_over_polarisations_eV": 2.65, "polarisation_of_plasmon_and_onset": "along c", "lowest_plasmon_eV": 20.1, "interband_onset_eV": null, "reflectance_percent": {"450 nm": 50, "550 nm": 48, "633 nm": 51, "650 nm": 52}, "permittivity_at_633_nm": {"ε1": 1.3, "ε2": 16}, "interband_ε2": {"0.5 eV": 41, "0.75 eV": 30, "1 eV": 35, "1.25 eV": 28, "1.5 eV": 19, "2 eV": 16, "3 eV": 12, "5 eV": 6.6}, "colour_CIELAB": {"L*": 75, "a*": 2, "b*": -1, "C*": 2}, "sunlight_absorbed_by_an_opaque_piece_percent": 45, "daylight_through_a_10_nm_film_percent": 27, "width_of_hyperbolic_range_eV": 0.0, "absorption_of_a_small_sphere_in_water_um2_per_um3": {"400 to 700 nm": 16, "700 to 1350 nm": 5.9}, "mean_interband_ε2_from_800_to_2500_nm": 30}, "ground_state": {"method": "r²SCAN", "program": "dft", "energy_above_hull_meV_per_atom": 58, "magnetic_order": "none"}, "notes_on_the_results": {"notes": ["The free electrons' plasma energy is 3.78 eV (4.2 along a, 2.6 along b and 4.2 along c). The plasmon is given for light polarised along c, where the crystal conducts best. That polarisation's ε₁ first rises through zero at 1.38 eV, but with an ε₂ of 16 that is too damped to count as a plasmon. The lowest zero that is sharp, or has little loss, is the plasmon at 20.10 eV.", "Up to 8 eV, the mean ε₂ of the transitions between bands has a local peak of 7.3 at 6.4 eV. For light polarised along c, the ε₂ of the transitions between bands is already over 1 at 0.3 eV, the lowest energy that is looked at, so no onset is given. A clear window, in which it stays under 1 just above the plasmon, is looked for only where the plasmon lies under 5 eV.", "At 633 nm, by axis, ε is 6.2 + 17i along a, −5.9 + 15i along b and 3.7 + 17i along c. Depending on the polarisation, it reflects 47% along a, 58% along b and 48% along c, a contrast of 11 points.", "The absorption of a small sphere of it in water has no strong, clear peak between 0.5 and 5 eV, but rises to 69 μm² per μm³ by 5 eV. The sphere's plasmon needs ε₁ near −3.5 and a small ε₂.", "From 1.31 eV to 2.52 eV, ε₁ is negative for one polarisation and positive for another, and that is the widest of several such stretches. But to count as hyperbolic it has to be larger in size than ε₂ in both, and no such range is 0.05 eV wide. Within that stretch it comes nearest at 1.49 eV, where ε is 6.8 + 15i along a, −12 + 27i along b and 3.9 + 16i along c."]}, "run_times": {"this_property": ["r²SCAN single point with independent-particle optics (12 atoms, 480 k-points, 240-point k-mesh for the optics, 167 bands, k·p interpolation between the k-points): 2.4 min on 4 vCPUs (Intel Xeon)."]}}